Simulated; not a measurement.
{"formula": "NiTeS", "space_group": "P3m1", "property": "Bader charges", "method": {"name": "r²SCAN+rVV10, with Bader's analysis of the density", "program": "our DFT code", "known_error": "In our tests on over 100 crystals, our DFT code's and VASP's mean charges of an element differed by 0.01 e in the median, and by about 0.3 e at most, in perchlorates, where our DFT code's match a calculation with all the electrons."}, "notes": ["A Bader charge is not an oxidation state: in a salt it's usually smaller, and in an alloy it also counts how the atoms share the space.", "Our own script averages the atoms' charges, and gives any maximum of the density on a bond between two like atoms of a non-metal or metalloid to those atoms.", "Electrons between the atoms, as in an electride, count as an atom's unless the density has a maximum there.", "The values leave out spin–orbit coupling."], "structure": {"cell": {"a": 3.608, "c": 4.936}, "sites": [["Ni", "1a", 0, 0, 0], ["Te", "1b", "1/3", "2/3", 0.2869], ["S", "1c", "2/3", "1/3", 0.7875]], "relaxed_in": "r²SCAN+rVV10", "starting_structure": "a calculated one from the Alexandria database"}, "values": {"mean_charges_e": {"Ni": 0.36, "Te": 0.26, "S": -0.61}, "mean_basin_volumes_Å3": {"Ni": 11.0, "Te": 24.5, "S": 20.2}}, "ground_state": {"method": "r²SCAN+rVV10", "program": "our DFT code", "energy_above_hull_meV_per_atom": 80, "magnetic_order": "none"}, "run_times": {"this_property": ["Our DFT code, r²SCAN+rVV10 single point with Bader charges (3 atoms, 3,888 k-points): 47 s on 4 vCPUs (Intel Xeon)."]}}